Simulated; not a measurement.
{"formula": "ZrCoRhSi2", "space_group": "I-4m2", "property": "Bader charges", "method": {"name": "r²SCAN, with Bader's analysis of the density", "program": "our DFT code", "known_error": "In our tests on over 100 crystals, our DFT code's and VASP's mean charges of an element differed by 0.01 e in the median, and by about 0.3 e at most, in perchlorates, where our DFT code's match a calculation with all the electrons."}, "notes": ["A Bader charge is not an oxidation state: in a salt it's usually smaller, and in an alloy it also counts how the atoms share the space.", "Our own script averages the atoms' charges, and gives any maximum of the density on a bond between two like atoms of a non-metal or metalloid to those atoms.", "Electrons between the atoms, as in an electride, count as an atom's unless the density has a maximum there.", "The remaining notes are on the crystal's structure and ground state.", "r²SCAN puts the magnetic metals Cr, Fe and Co too low in energy beside many of their compounds, so one that has been made can seem unstable, most of all where that element is among its competing phases."], "caution": "The crystal's structure or ground state is in some doubt; see the notes after the results.", "structure": {"cell": {"a": 3.822, "c": 9.825}, "sites": [["Zr", "2a", 0, 0, 0], ["Co", "2c", 0, 0.5, 0.25], ["Rh", "2d", 0, 0.5, 0.75], ["Si", "4e", 0, 0, 0.3813]], "relaxed_in": "r²SCAN", "starting_structure": "a calculated one from the Open Quantum Materials Database"}, "values": {"mean_charges_e": {"Zr": 1.71, "Co": -0.38, "Rh": -1.49, "Si": 0.08}, "mean_basin_volumes_Å3": {"Zr": 13.9, "Co": 12.6, "Rh": 18.4, "Si": 13.4}}, "ground_state": {"method": "r²SCAN", "program": "our DFT code", "energy_above_hull_meV_per_atom": 20, "magnetic_order": "antiferromagnetic"}, "notes_on_the_results": {"notes": ["The remaining notes are on the crystal's structure and ground state.", "Only some starts reach its moments, and DFT often gives such a metal moments that the real one lacks, so this one's may not be real."]}, "run_times": {"this_property": ["Our DFT code, r²SCAN single point with Bader charges (10 atoms, 800 k-points, spin-polarised): 52 s on 16 vCPUs (AMD EPYC)."]}}